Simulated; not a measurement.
{"formula": "Y2Rh3CuSi4", "space_group": "P-4m2", "property": "optical response and colour of a metal", "method": {"name": "r²SCAN", "program": "dft", "known_error": "In our tests on 21 metals, its reflectance near 633 nm missed the measured one by 4 percentage points in the median, but by 19 to 28 in copper, TiN and AuAl₂, and in an earlier test by 38 in VN."}, "notes": ["The spectrum is that of independent particles, without local fields or spin–orbit coupling. The free electrons' damping isn't calculated, but taken as 0.1 eV. The transitions between bands are smeared by 0.1 eV, and their lifetimes, which would smooth peaks and dips, are left out.", "A reflectance is a flat surface's at normal incidence, and the colour is that of its mirror reflection in daylight. They and ε are means over polarisations. The film is free-standing and has that mean ε, and the sunlight is AM1.5G. The sphere is far smaller than the wavelength, and a value for a range is a mean over photon energy.", "The lowest plasmon is taken as the first energy at which ε₁ rises through zero with an ε₂ under 2, or under 5 if that zero is sharp. The strongest peak of energy loss can lie far higher. Over 8 eV ε₁ often grazes zero, so the plasmon can be many eV wide, and another zero could have counted. Its energy hasn't been tested against measurement."], "structure": {"cell": {"a": 4.069, "c": 9.868}, "sites": [["Y", "2g", 0, 0.5, 0.2527], ["Rh", "1a", 0, 0, 0], ["Rh", "2g", 0, 0.5, 0.6274], ["Cu", "1b", 0.5, 0.5, 0], ["Si", "1c", 0.5, 0.5, 0.5], ["Si", "1d", 0, 0, 0.5], ["Si", "2g", 0, 0.5, 0.8675]], "relaxed_in": "r²SCAN", "starting_structure": "a calculated one from the Alexandria database"}, "values": {"unscreened_plasma_energy_of_free_electrons_eV": 4.46, "least_unscreened_plasma_energy_over_polarisations_eV": 3.12, "polarisation_of_plasmon_and_onset": "across c", "lowest_plasmon_eV": 17.59, "interband_onset_eV": null, "reflectance_percent": {"450 nm": 41, "550 nm": 47, "633 nm": 56, "650 nm": 58}, "permittivity_at_633_nm": {"ε1": -5.5, "ε2": 10}, "interband_ε2": {"0.5 eV": 99, "0.75 eV": 63, "1 eV": 37, "1.25 eV": 23, "1.5 eV": 17, "2 eV": 9.9, "3 eV": 7.7, "5 eV": 7.0}, "plasmonic_quality_−ε1/ε2_at_633_nm": 0.55, "colour_CIELAB": {"L*": 75, "a*": 3, "b*": 9, "C*": 10}, "sunlight_absorbed_by_an_opaque_piece_percent": 37, "daylight_through_a_10_nm_film_percent": 41, "width_of_hyperbolic_range_eV": 0.0, "absorption_of_a_small_sphere_in_water_um2_per_um3": {"400 to 700 nm": 26, "700 to 1350 nm": 5.3}, "mean_interband_ε2_from_800_to_2500_nm": 43}, "ground_state": {"method": "r²SCAN", "program": "dft", "energy_above_hull_meV_per_atom": 104, "magnetic_order": "none"}, "notes_on_the_results": {"notes": ["The free electrons' plasma energy is 4.46 eV (5.0 across c and 3.1 along c). The plasmon is given for light polarised across c, where the crystal conducts best. That polarisation's ε₁ first rises through zero at 2.89 eV, but with an ε₂ of 7.6 that is too damped to count as a plasmon. The lowest zero that is sharp, or has little loss, is the plasmon at 17.59 eV.", "For light polarised across c, the ε₂ of the transitions between bands is already over 1 at 0.3 eV, the lowest energy that is looked at, so no onset is given. A clear window, in which it stays under 1 just above the plasmon, is looked for only where the plasmon lies under 5 eV.", "At 633 nm, by axis, ε is −3.5 + 9.1i across c and −9.6 + 12i along c. Depending on the polarisation, it reflects 51% across c and 66% along c, a contrast of 15 points.", "The absorption of a small sphere of it in water has no strong, clear peak between 0.5 and 5 eV. The sphere's plasmon needs ε₁ near −3.5 and a small ε₂.", "From 7.24 eV to 7.65 eV, ε₁ is negative for one polarisation and positive for another, and that is the widest of several such stretches. But to count as hyperbolic it has to be larger in size than ε₂ in both, and no such range is 0.05 eV wide. Within that stretch it comes nearest at 7.57 eV, where ε is 0.65 + 8.6i across c and −0.45 + 6.4i along c."]}, "run_times": {"this_property": ["r²SCAN single point with independent-particle optics (10 atoms, 384 k-points, 192-point k-mesh for the optics, 133 bands, k·p interpolation between the k-points): 2.2 min on 4 vCPUs (Intel Xeon)."]}}